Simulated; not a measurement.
{"formula": "Pt2NiGe", "space_group": "Fmmm", "property": "Seebeck coefficient against doping and temperature", "of": {"carriers": "electrons"}, "method": {"name": "Boltzmann equation at a constant relaxation time, on r²SCAN's bands with spin–orbit coupling", "program": "The DFT code and BoltzTraP2 26.3.1", "known_error": "In our tests on six undoped semimetals at 300 K, it had the wrong sign in four, and missed the measured coefficients by 9 to 177 μV/K. In later tests with the DFT code on ScAs and WSi₂, whose bands overlap by over 1 eV, it had the right signs, and missed their small coefficients by up to 7 μV/K. Our only test on a doped crystal whose bands overlap by over 0.1 eV in r²SCAN was Cu₃SbSe₄, which is really a semiconductor, and there it missed measured coefficients by up to 340 μV/K."}, "notes": ["BoltzTraP2 interpolated the bands from 857 k-points that symmetry leaves distinct, and misses further points near the edges by about 2 meV.", "Each mass is that of one parabolic band with as many electrons and the same conductivity or Seebeck coefficient. Those are of the electrons alone, and count the undoped crystal's own among them.", "The values without an axis are for grains of all orientations side by side.", "While one sign of carrier conducts, the coefficient depends on how the relaxation time changes with energy, and not on its length. The second set of values has scattering in proportion to the density of states, which in doped crystals missed measurements by more, nearly always falling short, and sometimes had the wrong sign. Among undoped semimetals it had the measured sign in CoSi, NbP, NbAs, TaAs and ScAs, but on r²SCAN's bands not in Fe₂VAl.", "Doping only moves the Fermi level in the static crystal's bands, which is crude at 10²¹ per cm³. Phonon drag and polarons are left out, and whether the crystal can be so doped or so heated isn't calculated."], "caution": "Some of these results are doubtful; see the notes after them.", "values": {"net_doping_per_cm3": [1e+18, 1e+19, 1e+20, 1e+21], "seebeck_coefficient_microvolt_per_K": {"300 K": [24, 23, 18, -21], "600 K": [19, 19, 15, -29], "900 K": [-9, -9, -12, -44]}, "seebeck_coefficient_with_scattering_by_density_of_states_microvolt_per_K": {"300 K": [-13, -13, -14, -30], "600 K": [-38, -38, -39, -40], "900 K": [-52, -52, -52, -50]}, "seebeck_coefficient_by_axis_microvolt_per_K": {"a": {"300 K": [16, 15, 7, -38], "600 K": [3, 3, -3, -51], "900 K": [-28, -29, -32, -65]}, "b": {"300 K": [18, 17, 11, -24], "600 K": [11, 10, 6, -35], "900 K": [-15, -15, -18, -46]}, "c": {"300 K": [36, 36, 33, 3], "600 K": [44, 44, 41, 3], "900 K": [19, 19, 16, -17]}}, "conductivity_over_relaxation_time_1e18_per_ohm_m_s": {"300 K": [41, 41, 40, 44], "600 K": [51, 51, 51, 53], "900 K": [64, 64, 64, 67]}, "conductivity_over_relaxation_time_by_axis_1e18_per_ohm_m_s": {"a": {"300 K": [34, 34, 33, 43], "600 K": [47, 47, 47, 53], "900 K": [63, 63, 63, 70]}, "b": {"300 K": [44, 44, 44, 50], "600 K": [56, 56, 56, 60], "900 K": [70, 70, 70, 75]}, "c": {"300 K": [46, 45, 44, 38], "600 K": [51, 51, 50, 46], "900 K": [59, 59, 59, 58]}}, "undoped_seebeck_coefficient_microvolt_per_K": {"300 K": 24, "600 K": 19, "900 K": -9}, "undoped_seebeck_coefficient_with_scattering_by_density_of_states_microvolt_per_K": {"300 K": -13, "600 K": -38, "900 K": -52}, "undoped_seebeck_coefficient_by_axis_microvolt_per_K": {"a": {"300 K": 16, "600 K": 3, "900 K": -28}, "b": {"300 K": 18, "600 K": 11, "900 K": -15}, "c": {"300 K": 36, "600 K": 44, "900 K": 19}}, "undoped_conductivity_over_relaxation_time_1e18_per_ohm_m_s": {"300 K": 41, "600 K": 51, "900 K": 64}, "undoped_conductivity_over_relaxation_time_by_axis_1e18_per_ohm_m_s": {"a": {"300 K": 34, "600 K": 47, "900 K": 63}, "b": {"300 K": 44, "600 K": 56, "900 K": 70}, "c": {"300 K": 46, "600 K": 51, "900 K": 59}}, "undoped_carriers_of_each_sign_per_cm3": {"300 K": 5.3e+20, "600 K": 8.1e+20, "900 K": 1.2e+21}, "fermi_level_above_the_conduction_band_bottom_eV": {"300 K": [0.17, 0.17, 0.18, 0.25], "600 K": [0.19, 0.19, 0.2, 0.25], "900 K": [0.21, 0.21, 0.22, 0.26]}, "conductivity_mass_in_electron_masses": {"300 K": [0.78, 0.78, 0.79, 0.93], "600 K": [0.88, 0.88, 0.89, 0.94], "900 K": [0.94, 0.94, 0.94, 0.96]}, "seebeck_mass_in_electron_masses": {"300 K": [1.6, 1.7, 1.7, 1.9], "600 K": [1.9, 1.9, 1.9, 2.2], "900 K": [2.3, 2.3, 2.3, 2.4]}, "highest_power_factor_over_relaxation_time_1e10_W_per_m_K2_s": {"300 K": 1.9, "600 K": 4.5, "900 K": 13}, "doping_at_that_power_factor_per_cm3": {"300 K": 1e+21, "600 K": 1e+21, "900 K": 1e+21}, "seebeck_coefficient_at_that_power_factor_microvolt_per_K": {"300 K": -21, "600 K": -29, "900 K": -44}, "overlap_of_these_bands_eV": 0.36}, "structure": {"cell": {"a": 7.366, "b": 7.679, "c": 7.848}, "sites": [["Pt", "8f", 0.25, 0.25, 0.25], ["Pt", "8g", 0.1964, 0, 0], ["Ni", "8h", 0, 0.3025, 0], ["Ge", "8i", 0, 0, 0.2661]], "relaxed_in": "r²SCAN", "starting_structure": "a calculated one from the Materials Project"}, "ground_state": {"method": "r²SCAN", "program": "dft", "energy_above_hull_meV_per_atom": 16, "magnetic_order": "none"}, "notes_on_the_results": {"notes": ["The undoped crystal's own electrons and holes change the coefficient by 10 μV/K or more up to 10²¹ per cm³ at 300 K, up to 10²¹ at 600 K and up to 10²¹ at 900 K, and the second set's often at heavier doping and lower temperature too. Those values, of which some even have their sign reversed, hang on the overlap, and on giving electrons and holes the same relaxation time. HSE06 gives these bands no gap.", "The bands have an overlap of 0.36 eV, against an overlap of 0.39 eV without spin–orbit coupling. A narrow gap or an overlap can change much with the method, and these results with it.", "Within 0.3 eV of their bottom, the conduction bands have minima at a point near k = (0, 0, 0.31) (2 valleys) and at a point near k = (0.24, 0.3, 0.01) (4 valleys, 0.16 eV higher). Here k is in the reciprocal axes of the conventional cell. Valleys with a barrier of under 15 meV between them count as one.", "If the real crystal has a gap, even HSE06 may leave it too narrow or closed, since the structure was relaxed without one, which can move the bonds that set it.", "The undoped values hang on the overlap, and the coefficient above all on the assumption that electrons and holes have the same relaxation time. At 300 and 600 K the two sets disagree even in its sign, so the bands alone don't settle it.", "The highest power factor is sought among the dopings of 10¹⁷ to 10²¹ per cm³ that give the coefficient the carriers' own sign, and leave the Fermi level within 0.5 eV of the overlap. At 300, 600 and 900 K it is still rising at one of those limits. At 300, 600 and 900 K its coefficient is under 100 μV/K in size, so the carriers' own conduction of heat would leave a poor thermoelectric."]}, "run_times": {"this_property": ["r²SCAN+SOC single point with band energies, 5 runs (8 atoms, 8×8×8 k-mesh): from 26 s (bands at 64 k-points) to 47 s (bands at 262 k-points) on 16 vCPUs (AMD EPYC), summing to 3.0 min.", "BoltzTraP2, band interpolation and Boltzmann transport (8 atoms, 13 bands, 857 irreducible k-points): 57 s on 4 vCPUs (AMD EPYC).", "BoltzTraP2, band interpolation and search for valleys (8 atoms, 13 bands, 857 irreducible k-points): 46 s on 4 vCPUs (AMD EPYC).", "Together these used 55 vCPU-minutes."]}}